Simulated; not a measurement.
{"formula": "Pd2US4", "space_group": "I4_1/a", "property": "electric field gradients and quadrupole couplings", "method": {"name": "r²SCAN", "program": "dft", "known_error": "In our tests on 74 crystals, none a known magnet or with a U, 83 quadrupole couplings lay typically 10% from the measured ones, but small ones can be far off, and in four salts with nearly degenerate d orbitals Fe's Mössbauer splittings were mostly 1.6 to 3 times too large."}, "notes": ["The gradients are for atoms at rest. Vzz is the tensor's principal value of largest size. A coupling is the size of eQVzz/h, for the isotope's tabulated quadrupole moment Q (Stone, IAEA, INDC(NDS)-0833, 2021).", "Spin–orbit coupling is left out, which can move the gradients at and beside U. In our tests it moved some heavy elements' by next to nothing, and Bi's in Bi₂Se₃ by over half.", "The gradients are those of the magnetic state, whose order, uneven filling of the orbitals or slight distortion can give a site a gradient or an asymmetry that the structure's symmetry forbids. Where it makes a site's atoms differ, the largest is given. An NQR line leaves out the hyperfine field of that order, which would split it.", "The remaining notes are on the crystal's structure and ground state.", "A partly filled 5f shell has several states in r²SCAN, and a calculation can end in one that is up to 0.1 eV per atom above the lowest, with another gap and another ranking of the magnetic orders.", "The ground state's moments on uranium are the spins alone, without the orbital moments that spin–orbit coupling brings. The real moments on uranium, and their order, may be quite different, or they may vanish.", "r²SCAN puts the filled 5f levels of uranium too high and the empty ones too low, so the real gap may be much wider than r²SCAN's.", "The ground state's two gaps alone don't show whether spin–orbit coupling has inverted the bands.", "With spin–orbit coupling a gap in r²SCAN is usually too narrow, unless the bands are inverted, so it needn't be nearer the real one than the gap without.", "r²SCAN can choose the wrong magnetic order, or give one to a crystal that really has none."], "caution": "Some of these results are doubtful; see the notes after them.", "values": {"sites": {"Pd": {"Vzz_1e21_V_per_m2": null}, "U": {"Vzz_1e21_V_per_m2": null}, "S": {"Vzz_1e21_V_per_m2": -7.56, "asymmetry": 0.81, "Vzz_axis": "at 85° to its shortest bond (to Pd)", "isotope": "33S", "quadrupole_coupling_size_MHz": 12.7, "highest_NQR_line_MHz": 7.0}}}, "structure": {"origin_choice": 2, "cell": {"a": 6.792, "c": 11.876}, "sites": [["Pd", "8c", 0, 0, 0], ["U", "4b", 0, 0.25, 0.625], ["S", "16f", 0.1505, 0.0516, 0.8242]], "relaxed_in": "r²SCAN", "starting_structure": "a calculated one from the Materials Project"}, "ground_state": {"method": "r²SCAN", "program": "dft", "energy_above_hull_meV_per_atom": 7, "magnetic_order": "ferromagnetic"}, "notes_on_the_results": {"notes": ["In 10²¹ V/m², Vzz comes out as −6.36 (asymmetry 0.36) at Pd. That isn't given as a value, since it's what is left of large parts that cancel, on which our codes have disagreed.", "In 10²¹ V/m², Vzz comes out as −15.6 (asymmetry 0.00) at U. That isn't given as a value, since the f shell may be partly filled, and this calculation can't be relied on for which of its orbitals are filled.", "By Löwdin's projections, S's p orbital along the axis of Vzz holds 1.60 electrons, and the two across it 1.46 each on average. These counts move charge from anions to cations, so they compare only between sites with like neighbours, and to about 0.03 electron. In our tests an imbalance of under 0.2 electron followed the gradient poorly.", "Where the asymmetry is near 1, Vzz's sign and axis say little."]}, "run_times": {"this_property": ["r²SCAN single point with electric field gradients (14 atoms, 128 k-points, spin-polarised): 29 s on 16 vCPUs (AMD EPYC).", "r²SCAN single point (14 atoms, 128 k-points, spin-polarised): 31 s on 16 vCPUs (AMD EPYC).", "Together these used 16 vCPU-minutes."]}}